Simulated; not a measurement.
{"formula": "Na3MnRh3S8", "space_group": "R-3m", "property": "altermagnetism and spin splitting", "method": {"name": "r²SCAN", "program": "dft", "known_error": "Its classing of a given order agreed with a second analysis for all 137 antiferromagnets in our tests, so it is as sure as the calculated order and structure."}, "notes": ["These values belong to the calculated collinear order, which may well not be the real one, and another order would have others.", "The remaining notes are on the crystal's structure and ground state.", "r²SCAN can choose the wrong magnetic order, or give one to a crystal that really has none."], "caution": "The crystal's structure or ground state is in some doubt; see the notes after the results.", "values": {"is_altermagnet": false, "largest_spin_moment_within_a_sphere_μB": 3.12}, "structure": {"cell": {"a": 7.082, "c": 19.375}, "sites": [["Na", "9d", 0.5, 0, 0.5], ["Mn", "3a", 0, 0, 0], ["Rh", "9e", 0.5, 0, 0], ["S", "6c", 0, 0, 0.2702], ["S", "18h", 0.1656, 0.8344, 0.0638]], "relaxed_in": "r²SCAN", "starting_structure": "a calculated one from the Alexandria database"}, "ground_state": {"method": "r²SCAN", "program": "dft", "energy_above_hull_meV_per_atom": 13, "magnetic_order": "antiferromagnetic"}, "notes_on_the_results": {"notes": ["In the calculated order, spins are opposed in 2/3 of the Mn–Mn pairs at 7.08 Å and in 2/3 at 7.64 Å. The real crystal's pattern can be another.", "It isn't an altermagnet, since a translation takes one spin's atoms to the other's, which makes the two spins' bands the same at every k-point. None of the orders that were searched is one.", "The remaining notes are on the crystal's structure and ground state.", "A non-collinear magnetic order, of which none was calculated, is likely to be lower.", "Without a U, the gap in r²SCAN of a compound with moments on an open d shell can be several times too narrow."]}}